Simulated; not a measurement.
{"formula": "Pb(OH)Cl", "space_group": "Pnma", "property": "Bader charges", "method": {"name": "r²SCAN, with Bader's analysis of the density", "program": "our DFT code", "known_error": "In our tests on over 100 crystals, our DFT code's and VASP's mean charges of an element differed by 0.01 e in the median, and by about 0.3 e at most, in perchlorates, where our DFT code's match a calculation with all the electrons."}, "notes": ["A Bader charge is not an oxidation state: in a salt it's usually smaller, and in an alloy it also counts how the atoms share the space.", "Our own script averages the atoms' charges, and gives any maximum of the density on a bond between two like atoms of a non-metal or metalloid to those atoms.", "The values leave out spin–orbit coupling.", "The remaining notes are on the crystal's structure and ground state.", "The gap in r²SCAN is typically 20 to 30% too narrow, by our tests.", "With spin–orbit coupling a gap in r²SCAN is usually too narrow, so it needn't be nearer the real one than the gap without."], "values": {"mean_charges_e": {"Pb": 1.41, "O": -1.23, "H": 0.57, "Cl": -0.74}, "mean_basin_volumes_Å3": {"Pb": 23.1, "O": 14.7, "H": 2.4, "Cl": 30.2}}, "structure": {"cell": {"a": 7.146, "b": 4.05, "c": 9.735}, "sites": [["Pb", "4c", 0.2056, 0.25, 0.0846], ["O", "4c", 0.3746, 0.25, 0.4594], ["H", "4c", 0.291, 0.25, 0.3814], ["Cl", "4c", 0.4371, 0.25, 0.8219]], "relaxed_in": "r²SCAN", "starting_structure": "a measured one from the Crystallography Open Database"}, "ground_state": {"method": "r²SCAN", "program": "our DFT code", "energy_above_hull_meV_per_atom": 0, "magnetic_order": "none"}, "run_times": {"this_property": ["Our DFT code, r²SCAN single point with Bader charges (16 atoms, 144 k-points): 15 s on 4 vCPUs (AMD EPYC)."]}}